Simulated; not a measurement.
{"formula": "CaSe", "space_group": "Fm-3m", "property": "point defect", "of": {"defect": "interstitial Se"}, "method": {"name": "DD-RSH-CAM supercell at one k-point, with the atoms held where r²SCAN+rVV10 left them after a search in PBEsol, and corrected for its size", "program": "VASP 6.6.1, with our DFT code for the band gap and the permittivities, and pydefect 0.10.1 for the correction"}, "notes": ["Charges from +2 to −2 were calculated, in a supercell of 54 atoms whose images lie 12.5 Å apart. There, at one mean-value k-point, away from Γ, VASP relaxed 13 defect structures with PBEsol, and then, with r²SCAN+rVV10, the best at each charge that the defect held. A relaxation stops, often at its first step in the second functional, once it is predicted to gain under 4 meV more in the first or 8 meV in the second, and that gain is counted. One that runs out of steps may have up to 50 meV left. The size correction (after Kumagai and Oba) uses a static permittivity of 10.8.", "Each charge's spin was chosen at a k-point that splits degenerate levels, and in PBEsol unless another came close there, so a higher one may be the true one. Only the nearest neighbours are listed, so longer bonds may be left out.", "The remaining notes are on the crystal's structure and ground state.", "The gap in r²SCAN+rVV10 is typically 20 to 30% too narrow, by our tests."], "caution": "Some of these results are doubtful; see the notes after them.", "structure": {"cell": {"a": 5.908}, "sites": [["Ca", "4a", 0, 0, 0], ["Se", "4b", 0.5, 0.5, 0.5]], "relaxed_in": "r²SCAN+rVV10", "starting_structure": "a measured one from the Crystallography Open Database"}, "values": {"host_band_gap_eV": 3.61, "stable_charges": [2, 1, 0], "transition_levels": [{"charges": "+2/+1", "above_valence_band_eV": 0.21, "below_conduction_band_eV": 3.4}, {"charges": "+1/0", "above_valence_band_eV": 0.59, "below_conduction_band_eV": 3.02}]}, "ground_state": {"method": "r²SCAN+rVV10", "program": "our DFT code", "energy_above_hull_meV_per_atom": 0, "magnetic_order": "none"}, "notes_on_the_results": {"notes": ["VASP then ran DD-RSH-CAM on five of the defect's structures and on the perfect cell, with the atoms held. Those are the states that were stable in r²SCAN or might become so, and the hybrid hasn't tested any other charge. The valence-band top is the perfect cell's highest level, moved by r²SCAN's step from its k-point to the true top, and the gap of 3.6 eV is DD-RSH-CAM's by our DFT code. DD-RSH-CAM's share of exact exchange falls from 100% at short range to 20% at long range, which is the inverse of the crystal's electronic permittivity, and is half way between at 0.4 Å.", "As the Fermi level rises through the gap, the defect's charge goes from +2 to +1, then 0. (+2/+1) lies 0.21 eV above the valence-band top and 3.40 eV below the conduction-band bottom. (+1/0) lies 0.59 eV above the valence-band top and 3.02 eV below the conduction-band bottom. No negative state was found to be stable in the gap (though the crossing (0/−2) lies only 0.12 eV inside the conduction band).", "Counting from the valence-band top, the study from r²SCAN+rVV10's energies, in HSE06's gap of 3.0 eV, has (+1/0) at 0.31 eV. That puts (+1/0) 2.65 eV below HSE06's conduction-band bottom.", "At a charge of 0, it has 2 Se at 2.38 to 2.89 Å and 2 Ca at 2.65 Å, and one Se atom has moved 1.0 Å away from it. At a charge of +1, with one unpaired electron and 64% of the atoms' spin on two Se, it has 1 Se at 2.33 Å and 2 Ca at 2.67 Å, and one Se atom has moved 0.9 Å away from it. At a charge of +2, it has 3 Se at 2.54 Å and 3 Ca at 2.66 to 3.08 Å, and one Ca atom has moved 0.9 Å away from it.", "That near the valence-band top, and at so high a charge, (+2/+1) may not lie in the gap at all, given the error of the correction for the cell's size."], "on_the_method": {"known_error": "This sort of defect wasn't checked systematically, but donors' levels deeper than 0.1 eV were 0.4 eV from measured ones on average, and anion vacancies' 0.2 eV."}}, "run_times": {"this_property": ["Our DFT code, r²SCAN DFPT permittivity and Born charges with their ground state (2 atoms, 6×6×6 k-mesh, further k-points of its own for the field's response): 8 s on 4 vCPUs (AMD EPYC).", "Our DFT code, RPA@r²SCAN dielectric matrix at one q-point with its ground state (2 atoms, 2×2×2 k-mesh, 463 empty bands, 150 eV screening cutoff): 4 s on 4 vCPUs (AMD EPYC).", "Our DFT code, DD-RSH-CAM single point (2 atoms, 6×6×6 k-mesh): 7 s on 16 vCPUs (AMD EPYC).", "Our DFT code, r²SCAN single point, 2 runs (2 atoms): 4 s (6×6×6 k-mesh) and 4 s (9×9×9 k-mesh) on 4 vCPUs (AMD EPYC).", "Our DFT code, r²SCAN single point with band energies, 2 runs (2 atoms, 6×6×6 k-mesh): 4 s (bands at 46 k-points) and 4 s (bands at 6 k-points) on 4 vCPUs (AMD EPYC).", "Our DFT code, HSE06 single point (2 atoms, 6×6×6 k-mesh): 4 s on 16 vCPUs (AMD EPYC).", "Our DFT code, r²SCAN single point with band energies (2 atoms, 7×7×7 k-mesh, bands at 4 k-points): 4 s on 4 vCPUs (AMD EPYC).", "Our DFT code, r²SCAN DFPT Γ-point phonons, permittivity and Born charges with their ground state (2 atoms, 6×6×6 k-mesh, further k-points of its own for the field's response): 11 s on 4 vCPUs (AMD EPYC).", "pydefect, finite-size charge corrections, 17 runs: 2 to 3 s each on 4 vCPUs (AMD EPYC), summing to 41 s.", "Its runs, timed or not, include those on the perfect crystal, and the semilocal search for the defect's structures."]}}